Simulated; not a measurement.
{"step": "Si(CH3)(OC(CF3)(CHC(CF3)(O)))* → SiOC(CF3)(CHC(CF3)(O))* + CH3*", "face": "Ru(0001)", "about": "Part of a network of reactions for the thermal atomic layer deposition of Ru on itself. The slab was cut from the crystal at rev-vdW-DF2's lattice (a = 2.711, c = 4.276 Å), and is 6.4 Å thick, with its lowest 50% of atoms held. In rev-vdW-DF2's tests of this slab with Cl, CO and an adatom, a finer k-mesh than the energies' moved an energy of adsorption by up to 0.01 eV (0.5%), a wider cell (where the site was the same) by 0.01 eV (0.6%), and more held layers by 0.07 eV (3.3%), where the percentages are of those energies' mean size.", "method": "Plane-wave PAW DFT in our DFT code. rev-vdW-DF2 made the structures and vibrations, from starts that learned potentials proposed, and r²SCAN+rVV10, optB88-vdW and RPBE are single points on those structures. optB88-vdW is close kin to rev-vdW-DF2, so their agreement shows little, and RPBE has no dispersion, so it binds large fragments too weakly. A star marks what is adsorbed. Each fragment is alone in its cell on a clean face, where a film that grows is crowded and rough. Energies are electronic, with no zero-point energy unless they say so. The slab is Ru100, with its lowest 50 atoms held, in a cell of 1.59 nm² by 25 Å, with a dipole correction. Its k-mesh is 2×2 shifted for structures and 3×3 shifted for energies, which are extrapolated from a Gaussian smearing of 0.2 eV. Each energy had a search for lower electronic states. rev-vdW-DF2's also tested for a magnet, and the other methods have spin only where it found one. Wavenumbers are with the slab held still, so by the reduced mass the stretch of a bond to one of its atoms is too low, by up to about half where that atom is much the lighter. Reactants and products are each at their lowest found, and apart, from runs that aren't among those timed here. Atoms count as bonded within 1.22 times the sum of their covalent radii plus 0.1 Å, and hollows of different stacking aren't told apart.", "search": "The learned potential PET-MAD began 18 scans and 40 guesses with the bonds half made, and refined the lowest, which it also tried at 24 other places. Another learned potential climbed from 32 copies of the lowest tops. DFT tried 2 of the lowest paths, and a lower one may exist. Moves between sites and conformers are taken to be faster than the step. One calculator jumped between all these structures, which is the likely cause of any warning on its trajectory's energy.", "known_errors": ["Against 15 barriers of small molecules on Ru, Rh, Ir and NiAl, derived from measurements (three are those of functionals that match molecular beams, one of them RPBE), the mean absolute error was 0.41 eV (46% of the mean size) in rev-vdW-DF2, 0.50 (55%) in r²SCAN+rVV10, 0.35 (39%) in optB88-vdW and 0.16 (18%) in RPBE. On average rev-vdW-DF2 put the 7 from the gas 0.56 eV (77%) too low, the 5 splittings on the surface 0.29 eV (31%) too low and the 3 recombinations 0.28 eV (22%) too high. In rev-vdW-DF2, 29 differences between them of over 0.2 eV (0.87 on average) were 58% off, and 86% had the right sign. So rev-vdW-DF2 missed our pass mark (0.2 eV and 25%, with differences under 50% off and 85% right in sign). RPBE met it. Trends between faces are barely tested. No measured case had a halogen, a precursor or a large ligand, or was on Mo or a silicide.", "A random 162 steps were searched again on PET-MAD alone, about three times as hard and from another seed. In rev-vdW-DF2 its top was over 0.1 eV lower (about 14% of a typical barrier) in 24, and that much higher in 11. Only 10 of the lower ones were converged saddles that lead to the products, and those were at most 0.5 eV lower.", "As a test of the program alone, VASP made r²SCAN+rVV10 single points on the same structures for 1099 steps of smaller fragments without spin. Its barriers differed from our DFT code's by a mean 0.004 eV (0.6% of their mean size), and by at most 0.03."], "outcome": "The top is a saddle that was converged on DFT's forces, with a negative curvature along its mode. DFT relaxations from its two sides gave the structures before and after it. Those could stop at 0.05 eV/Å, so either may be a shelf and no true minimum.", "top_above_the_reactants_eV": {"rev-vdW-DF2": 1.08, "r²SCAN+rVV10": 1.1, "optB88-vdW": 1.13, "RPBE": 1.18, "range": "0.10 eV, 9% of their mean size (0.05 eV without RPBE)"}, "reaction_energy_eV": {"rev-vdW-DF2": 0.28, "r²SCAN+rVV10": 0.26, "optB88-vdW": 0.42, "RPBE": 0.56, "range": "0.30 eV, 79% of their mean size (0.16 eV without RPBE)", "signs": "agree"}, "rates": {"about": "By transition-state theory, at kT/h over the highest in free energy of the top and the two sides, with no tunnelling, diffusion or count of equivalent paths. Where two fragments meet, a constant is per site, and is to be multiplied by both coverages. The adsorbate's atoms vibrate harmonically on a rigid slab, with imaginary modes and those under 50 cm⁻¹ raised to that, which understates the entropy of what is loosely bound.", "°C": [200, 300, 400], "forward": {"rev-vdW-DF2_zero_point_change_to_the_top_eV": -0.04, "rev-vdW-DF2_prefactor_over_the_top_at_300_°C_per_s": "2.3e+12", "log10_rate_constant_per_s": {"rev-vdW-DF2": [1.3, 3.3, 4.6], "r²SCAN+rVV10": [1.1, 3.1, 4.5], "optB88-vdW": [0.8, 2.8, 4.3], "RPBE": [0.2, 2.4, 3.9], "range": [1.1, 0.9, 0.7], "range_without_RPBE": [0.5, 0.5, 0.3]}}, "backward": {"rev-vdW-DF2_zero_point_change_to_the_top_eV": 0.04, "rev-vdW-DF2_prefactor_over_the_top_at_300_°C_per_s": "1.3e+13", "log10_rate_constant_per_s": {"rev-vdW-DF2": [4.2, 5.8, 6.9], "r²SCAN+rVV10": [3.8, 5.4, 6.6], "optB88-vdW": [5.2, 6.6, 7.5], "RPBE": [6.0, 7.3, 8.2], "range": [2.2, 1.9, 1.6], "range_without_RPBE": [1.4, 1.2, 0.9]}}}, "in_rev-vdW-DF2": {"apart": {"Si(CH3)(OC(CF3)(CHC(CF3)(O)))*": "Si to 3 Ru; C to 1 Ru (×3); O to 2 Ru", "CH3*": "C to 3 Ru", "SiOC(CF3)(CHC(CF3)(O))*": "O to 2 Ru; C to 1 Ru (×2); C to 2 Ru; Si to 3 Ru"}, "along_the_path": {"before": {"eV_against_the_top_on_the_structures_mesh": -1.07, "parting_C1–Si5_Å": 1.87, "bonded": "Si to 3 Ru; C to 1 Ru (×2); C to 2 Ru; O to 2 Ru"}, "top": {"eV_against_the_top_on_the_structures_mesh": 0.0, "parting_C1–Si5_Å": 2.58, "bonded": "C to 1 Ru (×3); Si to 3 Ru; C to 2 Ru; O to 2 Ru"}, "after": {"eV_against_the_top_on_the_structures_mesh": -0.4, "parting_C1–Si5_Å": 3.29, "bonded": "C to 2 Ru (×2); H to 1 Ru; Si to 3 Ru; C to 1 Ru (×2); O to 2 Ru"}}, "at_the_top": {"bonds_to_the_slab_Å": {"C1–Ru(s)": [2.23], "Si5–Ru(s)": [2.25, 2.36, 2.36], "C7–Ru(s)": [2.21], "C8–Ru(s)": [2.46, 2.49], "C10–Ru(s)": [2.12], "O11–Ru(s)": [2.2, 2.22]}, "own_bonds_Å": {"Si5–O6": 1.67, "O6–C7": 1.45, "C7–C8": 1.46, "C8–C10": 1.46, "C10–O11": 1.39, "C10–C12": 1.52, "C12–F13": 1.35, "C12–F14": 1.35, "C12–F15": 1.38, "C7–C16": 1.52, "C16–F17": 1.36, "C16–F18": 1.35, "C16–F19": 1.35}, "bader_charge_e": -0.49, "bader_charges_e": {"C1": -0.28, "Si5": 1.55, "O6": -1.26, "C7": 0.34, "C8": -0.11, "C10": 0.44, "O11": -0.96, "C12": 1.72, "F13": -0.64, "F14": -0.61, "F15": -0.64, "C16": 1.74, "F17": -0.65, "F18": -0.64, "F19": -0.61}, "work_function_eV": {"clean": 5.29, "with_it": 5.33}, "d_band_centre_of_the_bonded_atoms_when_clean_eV": -1.46, "largest_move_of_a_slab_atom_Å": 0.21, "wavenumbers_cm-1": "207i 43 56 57 64 70 83 97 118 129 149 186 209 222 252 255 287 301 331 341 364 378 384 422 450 479 511 543 551 599 616 621 675 702 718 729 757 845 867 916 968 1031 1064 1071 1091 1130 1167 1185 1206 1213 1361 1371 1384 2791 2898 3012 3050", "structure_Å": "C1 0.00 0.00 2.34; H2 0.96 0.24 2.81; H3 -0.60 0.93 2.29; H4 -0.59 -0.65 3.01; Si5 0.47 -2.43 1.61; O6 0.18 -3.46 2.89; C7 0.16 -4.81 2.34; C8 -1.16 -5.40 2.15; H9 -1.27 -6.42 2.52; C10 -2.42 -4.67 2.03; O11 -2.43 -3.31 1.79; C12 -3.50 -5.10 3.01; F13 -3.50 -6.44 3.22; F14 -3.34 -4.50 4.21; F15 -4.76 -4.77 2.59; C16 1.11 -5.61 3.22; F17 1.08 -6.95 2.93; F18 2.40 -5.20 3.09; F19 0.79 -5.50 4.53; Ru(s) 0.32 -0.54 0.19; Ru(s) -1.19 -2.97 0.01; Ru(s) 1.89 -3.01 -0.03; Ru(s) 0.35 -5.24 0.18; Ru(s) -2.39 -5.35 0.02; Ru(s) -3.72 -2.94 0.02"}}, "notes": ["Whatever has over nine atoms other than H is in a wider cell than the rest. Each energy is taken against its own cell's clean slab."], "run_times": ["a search for a fragment's poses with the learned potential PET-MAD (119 atoms): 1,218 s on 16 vCPUs (AMD EPYC).", "a search for a step's saddles with the learned potential PET-MAD (119 atoms): 1,221 s on 16 vCPUs (AMD EPYC).", "rev-vdW-DF2 search for a saddle and its ends in our DFT code, with the learned potential PET-MAD choosing the steps (119 atoms): 2,448 s on 16 vCPUs (Intel Xeon).", "rev-vdW-DF2 relaxation of a slab in our DFT code (100 atoms): 82 s on 16 vCPUs (AMD EPYC).", "rev-vdW-DF2 single point on a slab in our DFT code, with a search for lower electronic states, 3 runs (100 to 119 atoms): 47 to 1,276 s each on 16 vCPUs (AMD EPYC, Intel Xeon).", "r²SCAN+rVV10 single point on a slab in our DFT code, with a search for lower electronic states, 2 runs (100 to 119 atoms): 266 to 347 s each on 16 vCPUs (AMD EPYC).", "optB88-vdW single point on a slab in our DFT code, with a search for lower electronic states, 2 runs (100 to 119 atoms): 78 to 136 s each on 16 vCPUs (AMD EPYC).", "RPBE single point on a slab in our DFT code, with a search for lower electronic states, 2 runs (100 to 119 atoms): 54 to 112 s each on 16 vCPUs (AMD EPYC).", "searches for saddles and their ends with a learned potential, and not DFT (119 atoms): 28 s on one shared H100.", "rev-vdW-DF2 force constants of an adsorbate by finite differences in our DFT code, 4 runs (119 atoms): 1,065 to 2,988 s each on 16 vCPUs (AMD EPYC, Intel Xeon)."]}